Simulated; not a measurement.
{"molecule": "NbEtF4", "what": "How ethyltetrafluoroniobium ionises, takes up an electron and breaks into ions, in the gas", "formula": "C2H5F4Nb", "ligands": {"Et": "ethyl"}, "about": "Each species is calculated as one molecule in vacuum, in its lowest form found. Molecules are chosen to fill series, and some have never been made.", "series": ["The ions of NbF4X, in the gas", "Ions by the loss of X from NbF4X, in the gas", "Ions by the loss of F from NbF4X, in the gas"], "method": {"program": "PySCF 2.15.1, with density fitting. Our own code converges most of its orbitals, by direct minimisation, moves the atoms, and does some of its sums in a faster order.", "structures": "Relaxed in ωB97X-D3(BJ) and def2-TZVP (def2-SVP on C and H past 12 atoms), with core potentials beyond Kr, and with diffuse s and p functions for an anion. Differences of its forces gave the harmonic vibrations. Hirshfeld's charges and spins rest on spherical, spin-restricted Hartree–Fock atoms in their ground configurations, with fractional fillings.", "search": "A neutral's shapes, conformers and spins were searched with the learned potential OrbMol-v2, and then with DFT. Each ion was relaxed in its likely spins, first in def2-SVP, from the neutral's structure, from forms that the potential proposed and, with up to 8 atoms, from stretched and bent ones. It's the lowest form that any start reached, even if its bonds changed. Other isomers weren't searched for, and may lie lower. For NbEtF4⁺, a low form with other bonds that the search had passed over was then tried in ωB97M-V. Whatever its spin, such a further form is given only if, with the shared terms, it's over 0.05 eV below the first in ωB97M-V, and below it in another functional too.", "energies": "Differences of single points on those structures, with all electrons and scalar relativity (X2C), in x2c-TZVPPall with diffuse s, p and d functions (on H, x2c-TZVPall with a diffuse s). Each electronic state is the lowest found in ωB97X-D3(BJ), and the other methods start from it. Open shells are unrestricted, and so is a singlet where that was found to lower it. The main method is ωB97M-V, whose VV10 term is added after convergence, and B2GP-PLYP is a double hybrid. Each species has the spin that is lowest in ωB97M-V, unless all three other functionals put another lower. PBE0, and r²SCAN more so, tend to spread a hole or an extra electron too widely, which makes such ions too stable. An anion counts only if it holds its electron, in ωB97M-V and at its own structure, since the energy of one that doesn't depends on the basis.", "CCSD(T)": "On BHandHLYP's determinant of the same state, in x2c-QZVPPall with diffuse s to f functions (on H, x2c-TZVPPall with diffuse s and p). The empty orbitals are cut to the natural ones with fillings over about 10⁻⁴, and MP2 adds the rest. The valence is correlated, with the outer core of groups 1 to 12 and the filled d shell of groups 13 and 14. It isn't extrapolated to a complete basis.", "shared_terms": "Every method's value includes the same spin–orbit shift, from two-component X2C with Boettger's screening, in a split-valence basis, with 30% exact and 70% non-collinear Slater exchange, whose spin part is scaled where a transition metal's spin would otherwise change. In tests that scaling itself lowered a state by up to 0.14 eV (2% of an ionisation energy), and which states had it isn't recorded. The shift can also miss much of a degenerate level's lowering, which matters most in small radicals of heavy metals. Adiabatic values and thresholds are for 0 K, with the same unscaled zero-point energies. Vertical ones have none. An affinity is positive where the anion lies below the neutral.", "neutrals_whose_search_was_refined_in_PBE0-D3(BJ)_in_dft": ["NbEtF4", "NbF4", "C2H5"]}, "checks_against_measurements": ["On 24 measured vertical ionisation energies of transition metals' compounds (d⁰ and d¹⁰ halides and oxides, metallocenes and two carbonyls), ωB97M-V is off by a mean of 0.22 eV (2.3%), which passes the limit of 5% that was set beforehand, as do its trends. It had no case like this one, so this counts as unchecked.", "On 23 measured adiabatic ionisation energies of transition metals' compounds (small oxides, carbonyls, Cp compounds and three monofluorides), ωB97M-V is off by a mean of 0.22 eV (2.9%), which passes the limit of 5% that was set beforehand, as do its trends. It had no case like this one, so this counts as unchecked.", "On 36 measured adiabatic electron affinities of transition metals' compounds (mostly oxides and carbonyls, with only two halides), ωB97M-V is off by a mean of 0.20 eV (9.8%), which passes the limit of 12% that was set beforehand, as do its trends. It had no case like this one, so this counts as unchecked.", "On 14 measured vertical detachment energies (two thirds of them of metal halides' closed-shell anions), ωB97M-V is off by a mean of 0.13 eV (2.7%), but that is too few to judge. It gave no value for 1 more. Its mean signed error is -2.0%, and its largest is 0.22 eV. Its differences between related molecules are 17% off, and 5 of the 5 that are clearly not zero have the right sign. The other methods' mean errors are PBE0-D3(BJ) 11.1% on 14, r²SCAN-D4 15.0% on 14, B2GP-PLYP-D3(BJ) 5.4% on 14, CCSD(T) 1.2% on 14.", "On 16 measured thresholds of dissociative ionisation (of halomethanes, three hydrides and three carbonyls), ωB97M-V is off by a mean of 0.25 eV (2.1%), which passes the limit of 3% that was set beforehand, as do its trends. It had no case like this one, so this counts as unchecked.", "Vertical affinities and the other thresholds have no check of their own."], "check_of_the_search": "120 of these molecules, of up to 25 atoms, were drawn at random and calculated again from other starts, with twice the search. Of 63 main-group ones, 59 kept their ionisation energies and adiabatic affinity within 0.05 eV (about 0.5% of an ionisation energy), and in 1 a value changed by over 0.2 eV or only one search found the ion. Of 57 with a transition metal, 54 kept their ionisation energies and adiabatic affinity within 0.05 eV (about 0.5% of an ionisation energy), and in none a value changed by over 0.2 eV or only one search found the ion.", "check_in_a_second_code": "Psi4 1.11 repeated ωB97M-V's single points for 56 small molecules drawn at random, from its own first guess and with no search for the electronic state. Of 99 adiabatic ionisation energies and affinities, 88 agree within 0.02 eV (about 0.2% of an ionisation energy, or 1% of an affinity), and 9 differ by over 0.1 eV. In 8 of those Psi4's total energies are the higher, as they would be if it stopped in a higher state. The median difference is 0.3 meV. ", "doubts": ["Some of these results are doubtful; see the notes after them."], "ionisation": {"vertical_ionisation_energy": {"eV": {"ωB97M-V": 10.75, "PBE0-D3(BJ)": 10.6, "r²SCAN-D4": 10.34, "B2GP-PLYP-D3(BJ)": 10.71, "CCSD(T)": 10.83}, "agreement": "They agree on its sign, and span 0.49 eV (5% of ωB97M-V's).", "of_which_eV": {"spin–orbit": 0.0}}, "adiabatic_ionisation_energy": {"eV": {"ωB97M-V": 9.34, "PBE0-D3(BJ)": 9.21, "r²SCAN-D4": 9.06, "B2GP-PLYP-D3(BJ)": 9.32, "CCSD(T)": 9.41}, "agreement": "They agree on its sign, and span 0.35 eV (4% of ωB97M-V's).", "of_which_eV": {"zero-point": -0.05, "spin–orbit": 0.0}}, "the_ion's_relaxation_from_the_neutral's_structure_in_ωB97M-V_eV": -1.36, "the_orbital_that_is_emptied_in_ωB97M-V": {"percent_on": {"C 2p": 54, "Nb 4d": 21, "H 1s": 12, "F 2p": 8}, "rms_radius_Å": 1.7, "without_that_electron_it_is_a": "doublet"}}, "attachment": {"vertical_electron_affinity": {"eV": {"ωB97M-V": 0.98, "PBE0-D3(BJ)": 0.9, "r²SCAN-D4": 0.68, "B2GP-PLYP-D3(BJ)": 0.87, "CCSD(T)": 0.94}, "agreement": "They agree on its sign, and span 0.30 eV (31% of ωB97M-V's).", "of_which_eV": {"spin–orbit": 0.0}}, "adiabatic_electron_affinity": {"eV": {"ωB97M-V": 1.71, "PBE0-D3(BJ)": 1.56, "r²SCAN-D4": 1.36, "B2GP-PLYP-D3(BJ)": 1.6, "CCSD(T)": 1.66}, "agreement": "They agree on its sign, and span 0.35 eV (20% of ωB97M-V's).", "of_which_eV": {"zero-point": 0.09, "spin–orbit": 0.0}}, "anion's_vertical_detachment_energy": {"eV": {"ωB97M-V": 2.22, "PBE0-D3(BJ)": 2.1, "r²SCAN-D4": 1.79, "B2GP-PLYP-D3(BJ)": 2.08, "CCSD(T)": 2.15}, "agreement": "They agree on its sign, and span 0.43 eV (19% of ωB97M-V's).", "of_which_eV": {"spin–orbit": 0.0}}, "the_ion's_relaxation_from_the_neutral's_structure_in_ωB97M-V_eV": -0.65, "the_extra_electron's_orbital_in_the_relaxed_anion_in_ωB97M-V": {"percent_on": {"Nb 4d": 75, "F 2p": 15, "beyond the free atoms' filled and partly filled shells": 7}, "rms_radius_Å": 1.4, "without_that_electron_it_is_a": "singlet"}}, "breaking": {"a_threshold_is": "The least energy that an electron has to bring, for two parts at rest in their lowest forms. An ion can appear later than that, since no barrier or rate of breaking is calculated, and attachment happens only at the molecule's resonances, which aren't calculated either. A negative threshold means that the step gives out energy. To break a bond into neutrals or an ion pair, an electron usually has to excite the molecule first, which can take several eV more than the energy given. Only the breaks that are listed were calculated, and another, such as one within a ligand or the loss of H2 or HX, may need less.", "breaks": [{"parts": [{"species": "NbF4", "name": "niobium tetrafluoride", "spins": {"NbF4": "doublet", "NbF4⁺": "singlet", "NbF4⁻": "singlet"}, "in_ωB97M-V_eV": {"adiabatic ionisation energy": 8.25, "adiabatic electron affinity": 1.66}}, {"species": "C2H5", "name": "ethyl radical", "spins": {"C2H5": "doublet", "C2H5⁺": "singlet", "C2H5⁻": "singlet"}, "in_ωB97M-V_eV": {"adiabatic ionisation energy": 7.99, "adiabatic electron affinity": -0.24}}], "thresholds": [{"bond dissociation energy at 0 K": "NbEtF4 → NbF4 + C2H5", "eV": {"ωB97M-V": 2.16, "PBE0-D3(BJ)": 2.14, "r²SCAN-D4": 2.2, "B2GP-PLYP-D3(BJ)": 2.24, "CCSD(T)": 2.28}, "agreement": "They agree on its sign, and span 0.14 eV (6% of ωB97M-V's).", "of_which_eV": {"zero-point": -0.18, "spin–orbit": 0.0}}, {"dissociative ionisation": "e⁻ + NbEtF4 → NbF4⁺ + C2H5 + 2 e⁻", "eV": {"ωB97M-V": 10.42, "PBE0-D3(BJ)": 10.33, "r²SCAN-D4": 10.19, "B2GP-PLYP-D3(BJ)": 10.4, "CCSD(T)": 10.48}, "agreement": "They agree on its sign, and span 0.29 eV (3% of ωB97M-V's).", "of_which_eV": {"zero-point": -0.13, "spin–orbit": 0.0}, "dissociation_energy_of_NbEtF4⁺_into_these_in_ωB97M-V_eV": 1.08}, {"dissociative ionisation": "e⁻ + NbEtF4 → NbF4 + C2H5⁺ + 2 e⁻", "eV": {"ωB97M-V": 10.16, "PBE0-D3(BJ)": 10.3, "r²SCAN-D4": 10.48, "B2GP-PLYP-D3(BJ)": 10.33, "CCSD(T)": 10.37}, "agreement": "They agree on its sign, and span 0.32 eV (3% of ωB97M-V's).", "of_which_eV": {"zero-point": -0.14, "spin–orbit": 0.0}, "dissociation_energy_of_NbEtF4⁺_into_these_in_ωB97M-V_eV": 0.82}, {"dissociative attachment": "e⁻ + NbEtF4 → NbF4⁻ + C2H5", "eV": {"ωB97M-V": 0.5, "PBE0-D3(BJ)": 0.77, "r²SCAN-D4": 0.87, "B2GP-PLYP-D3(BJ)": 0.65, "CCSD(T)": 0.55}, "agreement": "They agree on its sign, and span 0.37 eV (74% of ωB97M-V's).", "of_which_eV": {"zero-point": -0.21, "spin–orbit": 0.0}, "dissociation_energy_of_NbEtF4⁻_into_these_in_ωB97M-V_eV": 2.22}, {"dissociative attachment": "e⁻ + NbEtF4 → NbF4 + C2H5⁻", "eV": {"ωB97M-V": 2.41, "PBE0-D3(BJ)": 2.53, "r²SCAN-D4": 2.63, "B2GP-PLYP-D3(BJ)": 2.58, "CCSD(T)": 2.5}, "agreement": "They agree on its sign, and span 0.22 eV (9% of ωB97M-V's).", "of_which_eV": {"zero-point": -0.22, "spin–orbit": 0.0}, "dissociation_energy_of_NbEtF4⁻_into_these_in_ωB97M-V_eV": 4.12}, {"ion pair": "e⁻ + NbEtF4 → NbF4⁻ + C2H5⁺ + e⁻", "eV": {"ωB97M-V": 8.5, "PBE0-D3(BJ)": 8.94, "r²SCAN-D4": 9.16, "B2GP-PLYP-D3(BJ)": 8.74, "CCSD(T)": 8.64}, "agreement": "They agree on its sign, and span 0.66 eV (8% of ωB97M-V's).", "of_which_eV": {"zero-point": -0.17, "spin–orbit": 0.0}}]}, {"parts": [{"species": "NbEtF3", "name": "ethyltrifluoroniobium", "spins": {"NbEtF3": "doublet", "NbEtF3⁺": "singlet", "NbEtF3⁻": "singlet"}, "in_ωB97M-V_eV": {"adiabatic ionisation energy": 7.33, "adiabatic electron affinity": 1.04}}, {"species": "F", "name": "fluorine atom", "spins": {"F": "doublet", "F⁺": "triplet", "F⁻": "singlet"}, "in_ωB97M-V_eV": {"adiabatic ionisation energy": 17.43, "adiabatic electron affinity": 3.34}}], "thresholds": [{"bond dissociation energy at 0 K": "NbEtF4 → NbEtF3 + F", "eV": {"ωB97M-V": 5.32, "PBE0-D3(BJ)": 5.24, "r²SCAN-D4": 5.57, "B2GP-PLYP-D3(BJ)": 5.38, "CCSD(T)": 5.42}, "agreement": "They agree on its sign, and span 0.33 eV (6% of ωB97M-V's).", "of_which_eV": {"zero-point": -0.11, "spin–orbit": 0.0}}, {"dissociative ionisation": "e⁻ + NbEtF4 → NbEtF3⁺ + F + 2 e⁻", "eV": {"ωB97M-V": 12.65, "PBE0-D3(BJ)": 12.52, "r²SCAN-D4": 12.68, "B2GP-PLYP-D3(BJ)": 12.66, "CCSD(T)": 12.72}, "agreement": "They agree on its sign, and span 0.20 eV (2% of ωB97M-V's).", "of_which_eV": {"zero-point": -0.08, "spin–orbit": 0.0}, "dissociation_energy_of_NbEtF4⁺_into_these_in_ωB97M-V_eV": 3.32}, {"dissociative ionisation": "e⁻ + NbEtF4 → NbEtF3 + F⁺ + 2 e⁻", "eV": {"ωB97M-V": 22.75, "PBE0-D3(BJ)": 22.67, "r²SCAN-D4": 23.09, "B2GP-PLYP-D3(BJ)": 22.75, "CCSD(T)": 22.74}, "agreement": "They agree on its sign, and span 0.42 eV (2% of ωB97M-V's).", "of_which_eV": {"zero-point": -0.11, "spin–orbit": 0.0}, "dissociation_energy_of_NbEtF4⁺_into_these_in_ωB97M-V_eV": 13.41}, {"dissociative attachment": "e⁻ + NbEtF4 → NbEtF3⁻ + F", "eV": {"ωB97M-V": 4.28, "PBE0-D3(BJ)": 4.46, "r²SCAN-D4": 4.78, "B2GP-PLYP-D3(BJ)": 4.43, "CCSD(T)": 4.3}, "agreement": "They agree on its sign, and span 0.50 eV (12% of ωB97M-V's).", "of_which_eV": {"zero-point": -0.15, "spin–orbit": -0.01}, "dissociation_energy_of_NbEtF4⁻_into_these_in_ωB97M-V_eV": 5.99}, {"dissociative attachment": "e⁻ + NbEtF4 → NbEtF3 + F⁻", "eV": {"ωB97M-V": 1.98, "PBE0-D3(BJ)": 2.02, "r²SCAN-D4": 2.28, "B2GP-PLYP-D3(BJ)": 2.03, "CCSD(T)": 2.07}, "agreement": "They agree on its sign, and span 0.30 eV (15% of ωB97M-V's).", "of_which_eV": {"zero-point": -0.11, "spin–orbit": 0.0}, "dissociation_energy_of_NbEtF4⁻_into_these_in_ωB97M-V_eV": 3.69}, {"ion pair": "e⁻ + NbEtF4 → NbEtF3⁺ + F⁻ + e⁻", "eV": {"ωB97M-V": 9.32, "PBE0-D3(BJ)": 9.3, "r²SCAN-D4": 9.39, "B2GP-PLYP-D3(BJ)": 9.3, "CCSD(T)": 9.38}, "agreement": "They agree on its sign, and span 0.09 eV (1% of ωB97M-V's).", "of_which_eV": {"zero-point": -0.08, "spin–orbit": 0.0}}]}], "notes": ["In ωB97M-V the lowest dissociative ionisation here is e⁻ + NbEtF4 → NbF4 + C2H5⁺ + 2 e⁻, at 10.16 eV. Another is lower in r²SCAN-D4.", "In ωB97M-V the lowest dissociative attachment here is e⁻ + NbEtF4 → NbF4⁻ + C2H5, at 0.50 eV. It's the lowest in the other methods too."]}, "structures": [{"species": "NbEtF4", "spin": "singlet", "in_ωB97X-D3(BJ)": {"parts": [{"part": "Nb", "count": 1, "Hirshfeld_charge_e": 1.04}, {"part": "Et", "count": 1, "distances_Å": {"Nb–C": 2.118}, "Hirshfeld_charge_e": -0.06}, {"part": "F", "count": 2, "distances_Å": {"Nb–F": 1.846}, "Hirshfeld_charge_e": -0.23}, {"part": "F", "count": 2, "distances_Å": {"Nb–F": 1.877}, "Hirshfeld_charge_e": -0.26}], "angles_degrees": {"C–Nb–F": [85, 117], "F–Nb–F": [91, 93, 126, 171]}, "zero_point_energy_eV": 2.026, "atoms_Å": "Nb 0.000 0.000 0.000; C -1.268 -0.006 -2.599; C 0.154 -0.280 -2.093; H -1.993 -0.699 -2.162; H -1.320 -0.128 -3.684; H -1.587 1.015 -2.372; H 0.875 0.427 -2.506; H 0.469 -1.304 -2.303; F 1.536 -0.233 0.996; F 0.385 1.801 -0.363; F -1.669 0.459 0.662; F -0.439 -1.824 0.060"}}, {"species": "NbEtF4⁺", "spin": "doublet", "⟨S²⟩_in_ωB97M-V": 0.75, "starts_relaxed": {"by the learned potential": 24, "by DFT": 3}, "in_ωB97X-D3(BJ)": {"parts": [{"part": "Nb", "count": 1, "Hirshfeld_charge_e": 1.28, "Hirshfeld_spin": 0.16}, {"part": "Et", "count": 1, "distances_Å": {"Nb–C": 2.564}, "Hirshfeld_charge_e": 0.28, "Hirshfeld_spin": 0.77}, {"part": "F", "count": 4, "distances_Å": {"Nb–F": 1.804}, "Hirshfeld_charge_e": -0.14, "Hirshfeld_spin": 0.01}], "angles_degrees": {"C–Nb–F": [80, 81, 180], "F–Nb–F": [100, 117]}, "zero_point_energy_eV": 1.976, "atoms_Å": "Nb 0.000 0.000 0.000; C -0.515 -0.017 -3.289; C 0.626 -0.433 -2.448; H -1.421 -0.598 -3.106; H -0.224 -0.229 -4.334; H -0.716 1.055 -3.242; H 1.514 0.200 -2.410; H 0.801 -1.498 -2.284; F -1.284 -1.192 -0.431; F 1.675 -0.635 0.205; F -0.428 0.302 1.728; F -0.170 1.674 -0.651"}}, {"species": "NbEtF4⁻", "spin": "doublet", "⟨S²⟩_in_ωB97M-V": 0.75, "starts_relaxed": {"by the learned potential": 24, "by DFT": 3}, "in_ωB97X-D3(BJ)": {"parts": [{"part": "Nb", "count": 1, "Hirshfeld_charge_e": 0.74, "Hirshfeld_spin": 0.83}, {"part": "Et", "count": 1, "distances_Å": {"Nb–C": 2.167}, "Hirshfeld_charge_e": -0.3, "Hirshfeld_spin": 0.04}, {"part": "F", "count": 2, "distances_Å": {"Nb–F": 1.905}, "Hirshfeld_charge_e": -0.33, "Hirshfeld_spin": 0.0}, {"part": "F", "count": 2, "distances_Å": {"Nb–F": 1.996}, "Hirshfeld_charge_e": -0.39, "Hirshfeld_spin": 0.06}], "angles_degrees": {"C–Nb–F": [89, 93, 110], "F–Nb–F": [89, 90, 141, 178]}, "zero_point_energy_eV": 1.941, "atoms_Å": "Nb 0.000 0.000 0.000; C -0.818 -0.559 -3.030; C 0.366 -0.218 -2.125; H -1.281 -1.503 -2.728; H -0.533 -0.647 -4.089; H -1.600 0.201 -2.954; H 0.839 0.726 -2.431; H 1.159 -0.975 -2.207; F -0.392 1.821 0.398; F -1.954 -0.360 -0.195; F 0.207 -1.684 0.868; F 1.943 0.367 0.273"}}], "notes_on_the_results": {"doubts": ["The methods disagree on the spin of NbEtF3⁻: the triplet is lower in PBE0-D3(BJ), by up to 0.05 eV. The relaxed NbEtF3⁻ is taken as the singlet in every method."]}, "run_times": ["ωB97X-D3(BJ) relaxations of a neutral species, with its vibrations, and its single points in four functionals and with spin–orbit coupling, and its ions at that structure, its Hartree–Fock orbitals and its dipole in small fields, in PySCF, 2 runs (11 to 12 atoms): 832 to 1,111 s each on 8 vCPUs (AMD EPYC, Intel Xeon).", "CCSD(T) in a quadruple-zeta basis, in PySCF, 12 runs (11 to 12 atoms): 330 to 7,562 s each on 32 vCPUs (AMD EPYC, Intel Xeon).", "search over the ions' shapes, conformers and spins, with the learned potential OrbMol-v2, 4 runs (5 to 12 atoms): 22 to 43 s each on 4 vCPUs (AMD EPYC, Intel Xeon).", "ωB97X-D3(BJ) relaxations of a cation, with its vibrations, and its single points in four functionals and with spin–orbit coupling, in PySCF, 2 runs (11 to 12 atoms): 733 to 1,153 s each on 8 vCPUs (AMD EPYC, Intel Xeon).", "ωB97X-D3(BJ) relaxations of an anion, with its vibrations, and its single points in four functionals and with spin–orbit coupling, in PySCF, 2 runs (11 to 12 atoms): 1,035 to 1,691 s each on 8 vCPUs (AMD EPYC, Intel Xeon).", "ωB97X-D3(BJ) relaxations of a cation, with its vibrations, and its single points in four functionals and with spin–orbit coupling, in PySCF, 4 runs (1 to 12 atoms): 10 to 879 s each on 4 vCPUs (AMD EPYC).", "ωB97X-D3(BJ) relaxations of a neutral species, with its vibrations, and its single points in four functionals and with spin–orbit coupling, and its ions at that structure, its Hartree–Fock orbitals and its dipole in small fields, in PySCF, 3 runs (1 to 7 atoms): 14 to 606 s each on 4 vCPUs (AMD EPYC).", "CCSD(T) in a quadruple-zeta basis, in PySCF, 6 runs (5 atoms): 84 to 1,215 s each on 16 vCPUs (AMD EPYC, Intel Xeon).", "ωB97X-D3(BJ) relaxations of an anion, with its vibrations, and its single points in four functionals and with spin–orbit coupling, in PySCF, 3 runs (1 to 7 atoms): 13 to 918 s each on 4 vCPUs (AMD EPYC, Intel Xeon).", "CCSD(T) in a quadruple-zeta basis, in PySCF, 6 runs (1 to 7 atoms): 7 to 39 s each on 4 vCPUs (AMD EPYC).", "search over shapes, conformers and spins, with the learned potential OrbMol-v2 (11 atoms): 19 s on 4 vCPUs (AMD EPYC)."]}